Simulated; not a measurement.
{"formula": "SrCoF4", "space_group": "P2_1", "property": "magnetic ground state among collinear orders", "method": {"name": "r²SCAN+U (U = 2.3 eV on Co)", "program": "dft", "known_error": "On oxides and halides with a U in our tests, it told rightly whether a magnet has a net moment or is an antiferromagnet in 158 of 184, missed measured ordered moments by 0.3 μB on average, and gave an order to 10 of 11 that really have none. Its competing phases and elements may have used any of our builds. Put on one zero, their energies agreed within 0.13 meV per atom in nine of ten, but about one magnetic run in fifty ended in another state."}, "notes": ["The moments are spins alone, and a site's is that within a sphere whose radius is about 0.4 of its atom's shortest bond.", "A label such as F3 counts that element's sites, in the structure's order.", "In our tests on five chlorides and bromides, the gap in r²SCAN with a U was up to 1.5 eV too narrow. We have tested no fluoride, whose gap may be several eV too narrow.", "With a U, an order of the d orbitals can distort a crystal far more than it really does."], "caution": "Some of these results are doubtful; see the notes after them.", "values": {"magnetic_order": "antiferromagnetic", "kind_of_order_is_decided_in_this_method": true, "net_moment_μB_per_formula_unit": 0.0, "site_moments_μB": {"Co": [2.62, -2.62], "F3": [0.03, -0.03]}, "list_of_orders": [{"order": "the ground state's order (spins opposed in all of the Co–Co pairs at 3.78 Å, all at 4.04 Å, none at 5.88 Å and all at 5.90 Å)", "energy_meV_per_magnetic_atom": -21}, {"order": "spins opposed in all of the Co–Co pairs at 3.78 Å, all at 4.04 Å, all at 5.88 Å and none at 5.90 Å", "energy_meV_per_magnetic_atom": -21}, {"order": "spins opposed in half of the Co–Co pairs at 3.78 Å, all at 4.04 Å, half at 5.88 Å and half at 5.90 Å", "energy_meV_per_magnetic_atom": -19.1}, {"order": "spins opposed in none of the Co–Co pairs at 3.78 Å, all at 4.04 Å, none at 5.88 Å and all at 5.90 Å", "energy_meV_per_magnetic_atom": -16.8}, {"order": "parallel spins", "energy_meV_per_magnetic_atom": 0}]}, "structure": {"cell": {"a": 4.036, "b": 5.639, "c": 7.531, "beta": 104.96}, "sites": [["Sr", "2a", 0.1596, 0, 0.3177], ["Co", "2a", 0.4114, 0.0566, 0.8269], ["F", "2a", 0.0881, 0.5776, 0.1734], ["F", "2a", 0.2921, 0.255, 0.5904], ["F", "2a", 0.335, 0.7638, 0.6696], ["F", "2a", 0.4681, 0.4007, 0.9251]], "relaxed_in": "r²SCAN+U (U = 2.3 eV on Co)", "starting_structure": "a calculated one from the Open Quantum Materials Database"}, "ground_state": {"method": "r²SCAN+U", "program": "dft", "energy_above_hull_meV_per_atom": 28}, "notes_on_the_results": {"notes": ["By their coarse meshes of k-points, the list's energies can be several meV off.", "The crystal's relaxation began in space group Cmc2_1 with 12 atoms in the primitive cell, and didn't keep that symmetry.", "Spins are opposed in all of the Co–Co pairs at 3.78 Å and in all at 4.04 Å. The spins form (101) layers 1.6 Å apart, two up and two down. The pairs that F bridges at over 140° are Co–F–Co at 4.04 Å (173°), all opposed.", "This is the lowest state found from 11 collinear starts. The list's distances and energies, per Co, are from rougher runs with fewer k-points, on the structure relaxed from parallel spins. With the full k-points, and relaxed only where that promised a gain, this state lies 21 meV per Co below parallel spins. Relaxing this order promised next to no gain, so its structure is the one to which the parallel start relaxed. The list leaves out further states, from −16.8 up.", "The electrons with a U may settle in several states, and this is the lowest that a search found in this cell. The orbitals with a U have less symmetry than the starting structure, and the atoms were free to follow. A run that starts from free atoms' orbitals, with high parallel spins, ends instead in another insulating state. That lies 2 meV per atom above the lowest state that a search of the orbitals finds, with both on a starting guess that a learned potential had relaxed and DFT hadn't."]}}